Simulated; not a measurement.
{"formula": "Zn2(O2)F4", "space_group": "C2/m", "property": "magnetic ground state among collinear orders", "method": {"name": "r²SCAN+rVV10", "program": "dft", "known_error": "On insulators without a U in our tests, it told rightly whether a magnet has a net moment or is an antiferromagnet in 124 of 135, missed measured ordered moments by 0.4 μB on average, and gave an order to 9 of 22 that really have none. Its competing phases and elements may have used any of our builds. Put on one zero, their energies agreed within 0.13 meV per atom in nine of ten, but about one magnetic run in fifty ended in another state."}, "notes": ["The moments are spins alone, and a site's is that within a sphere whose radius is about 0.4 of its atom's shortest bond.", "Where the moments lie on non-metals, the gap in r²SCAN+rVV10 can be far narrower than a hybrid functional's."], "caution": "Some of these results are doubtful; see the notes after them.", "structure": {"cell": {"a": 5.39, "b": 3.105, "c": 12.178, "beta": 90.57}, "sites": [["Zn", "4i", 0.0047, 0, 0.1735], ["O", "4i", 0.0201, 0, 0.4517], ["F", "4i", 0.3268, 0, 0.747], ["F", "4i", 0.3361, 0, 0.0942]], "relaxed_in": "r²SCAN+rVV10", "starting_structure": "a calculated one from the Alexandria database"}, "values": {"magnetic_order": "antiferromagnetic", "kind_of_order_is_decided_in_this_method": true, "net_moment_μB_per_formula_unit": 0.0, "site_moments_μB": {"O": [0.57, -0.57]}, "list_of_orders": [{"order": "spins opposed in half of the O–O pairs at 2.94 Å, 2/3 at 3.12 Å, none at 5.05 Å and none at 10.91 Å", "energy_meV_per_magnetic_atom": -10.2}, {"order": "the ground state's order (spins opposed in half of the O–O pairs at 2.94 Å, 2/3 at 3.12 Å, all at 5.05 Å and none at 10.91 Å)", "energy_meV_per_magnetic_atom": -10.2}, {"order": "spins opposed in half of the O–O pairs at 2.94 Å, 2/3 at 3.12 Å, all at 5.05 Å and all at 10.91 Å", "energy_meV_per_magnetic_atom": -10.2}, {"order": "parallel spins", "energy_meV_per_magnetic_atom": 0}]}, "ground_state": {"method": "r²SCAN+rVV10", "program": "dft", "energy_above_hull_meV_per_atom": 76}, "notes_on_the_results": {"notes": ["By their coarse meshes of k-points, the list's energies can be several meV off.", "Spins are parallel out to 1.20 Å, and opposed in 2/3 of the O–O pairs at 3.11 Å and in half at 3.14 Å. The spins form alternating (110) layers, 2.7 Å apart.", "This is the lowest state found from 13 collinear starts. The list's distances and energies, per O, are from rougher runs with fewer k-points, on the structure relaxed from parallel spins. With the two compared states relaxed and with the full k-points, this state lies 15.8 meV per O below parallel spins. The list leaves out further states, from 0.0 up.", "In its magnetic order, a distortion strains the crystal by up to 0.2% and shifts atoms by up to 0.07 Å, which is averaged out in the structure that is given."]}}